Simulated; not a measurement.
{"formula": "Zr2RhZn2In6", "space_group": "P4/mmm", "property": "orbital make-up of the electronic states", "method": {"name": "r²SCAN, with Löwdin's projections of the states", "program": "our DFT code", "known_error": "In our tests on 61 crystals, our DFT code and VASP agreed within 0.05 eV on a centre and 1 point on a share nine times in ten, but another choice of orbitals often changes a share by 10 to 60% of itself, and typically moves a centre by 0.1 eV, or by 0.3 for an early metal's d and 0.7 for a metal's p."}, "notes": ["Our DFT code projects the states on free atoms' orbitals, made orthogonal by Löwdin's method, and our own script averages over energy, so counts and shares are approximate.", "A shell's centre is the mean energy of the middle 80% of its filled states, over all its element's atoms, and its marks are the means around their 10% and 90% points. Its count includes its share of the bonds, so a formally empty shell has one too.", "In our tests against measurement (in arXiv:1505.05245 and arXiv:2007.11150), r²SCAN put the d states of Zn and Cd 1.6 to 3.2 eV too high.", "Energies are from the Fermi level, and states are counted down to −12 eV, or −17 for Zr 4d, Zn 3d, In 5s and In 5p. A shell may have gaps between its marks, so its centre is a mean and needn't be a level. Weight in a distant band can pull a mark far out, and the centre too.", "Densities of states are of both spins, and are converged to about 5%, except beside narrow peaks and in dips. Those at the Fermi level are averaged over about 0.1 eV, so beside a steep edge they take in its tail.", "The rest of the states lies in shells that aren't named, such as most elements' outer s, or in no orbital, as between the atoms. Most metals' empty p shells aren't projected on, so their neighbours' counts and shares take in part of that weight.", "These states are calculated without spin–orbit coupling, which would split In 5p."], "structure": {"cell": {"a": 4.407, "c": 11.49}, "sites": [["Zr", "2g", 0, 0, 0.3247], ["Rh", "1a", 0, 0, 0], ["Zn", "2e", 0, 0.5, 0.5], ["In", "2h", 0.5, 0.5, 0.336], ["In", "4i", 0, 0.5, 0.1349]], "relaxed_in": "r²SCAN", "starting_structure": "a calculated one, made by putting other elements into a structure from the Materials Project or the Crystallography Open Database and relaxing it with the learned potential PET-OMat"}, "values": {"filled_shells": {"Zr 4d": {"electrons_per_atom": 3.5, "centre_eV": -2.05, "lower_mark_eV": -5.6, "upper_mark_eV": -0.5}, "Rh 4d": {"electrons_per_atom": 8.5, "centre_eV": -2.79, "lower_mark_eV": -4.5, "upper_mark_eV": -1.3}, "Zn 3d": {"electrons_per_atom": 9.9, "centre_eV": -7.58, "lower_mark_eV": -7.8, "upper_mark_eV": -7.4}, "In 5s": {"electrons_per_atom": 1.1, "centre_eV": -6.26, "lower_mark_eV": -9.1, "upper_mark_eV": -2.7}, "In 5p": {"electrons_per_atom": 2.1, "centre_eV": -3.7, "lower_mark_eV": -7.8, "upper_mark_eV": -1.0}}, "states_at_the_fermi_level_per_eV_per_atom": 0.31, "mean_states_per_eV_per_atom_in_ranges_from_the_fermi_level": {"−1.5 to 0 eV": 0.42, "−0.3 to 0 eV": 0.31, "0 to 0.3 eV": 0.3, "0 to 1.5 eV": 0.46}, "shares_at_the_fermi_level_percent": {"Zr 4d": 42, "In 5p": 33, "Rh 4d": 13, "In 5s": 4, "Zn 3d": 1, "the rest": 7}, "states_at_the_fermi_level_per_eV_per_atom_of_its_element": {"Zr 4d": 0.7, "Rh 4d": 0.42, "Zn 3d": 0.009, "In 5s": 0.023, "In 5p": 0.19}}, "ground_state": {"method": "r²SCAN", "program": "our DFT code", "energy_above_hull_meV_per_atom": 13, "magnetic_order": "none"}, "notes_on_the_results": {"notes": ["Within 1.5 eV of the Fermi level the density of states, per eV and atom and averaged over about 0.1 eV, is highest (0.76) at the upper end of that range. Within 1.5 eV of the Fermi level it is lowest (0.28) at −0.30 eV."]}, "run_times": {"this_property": ["Our DFT code, r²SCAN single point with density of states (11 atoms, 192 k-points, 1,350-point k-mesh for the density of states): 23 s on 16 vCPUs (AMD EPYC)."]}}